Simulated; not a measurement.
{"case": "O as an interstitial at the interface of TiSi(111) on Si(001)", "method": "The results below are calculated by density functional theory, and not measured. Each follows the name of its functional. The learned potential PET-MAD relaxed 349 starting structures. From its lowest, the roomiest holes and displacements of the best, r²SCAN in our DFT code (PAW, 500 eV, Gaussian smearing of 0.1 eV) relaxed 33 to 0.02 eV/Å on a shifted 3×2 k-mesh, and gave the listed sites' values on 6×4. The slab has a dipole correction. Its two ends are held, at the distance that PET-MAD's relaxation or else the clean cell gave, unless r²SCAN's stress across it was over 0.3 GPa and so reset that. HSE06, also in our DFT code, ran on the whole cell at r²SCAN's structures. Its value is its difference from r²SCAN on 3×2, added to r²SCAN's. Taking that on 2×1 instead moves the energies and shifts that are given by up to 0.02 eV. For 5 of HSE06's sites our DFT code warned that a state with a gap or unpaired electrons might lie lower, which wasn't pursued. Band edges are the bulk crystal's in the same functional, placed in the cell by the potential at its atoms. For the lower density, only each region's lowest site, and any undistorted rival of a distorted one, were relaxed again by r²SCAN in a wider cell, with spin where they had it and values on 2×3. The meshes leave a change of under about 0.03 eV between the densities unresolved. A site has spin only where a moment is given. Nothing has spin–orbit coupling.", "check_against_measurements": "This method failed its check against measurements: r²SCAN missed 14 segregation and partition energies at silicides and germanides by 0.46 eV (root mean square), against 0.28 eV for guessing zero, though nearly all of those rest on one study each and about half weren't at equilibrium. Its shifts at the lowest site missed 22 measured changes in the effective barrier, mostly at unknown densities of dopant, by 0.26 eV, against 0.29 eV for guessing no change, and had the right sign for only 11 of the 15 that were 0.1 eV or more. No measurement tested the segregation energy from the semiconductor's interior, which site is lowest, the barriers themselves, or any value in HSE06 or at the lower density.", "numerical_checks": "In 24 cases at contacts, r²SCAN single points in VASP came within 0.08 eV of our DFT code's for one segregation energy each and any shift, and a finer k-mesh moved those by up to 0.04 eV. A longer search found no lower site for that energy but for a form of Se in Si that only a dense sheet can take. A slab thinner by a fifth moved four dopants' energies at one contact by up to 0.07 eV from the semiconductor's interior and 0.13 eV from the metal's.", "limits": "This is one ordered interface at 0 K, with one dopant atom in each cell. It has no steps, dislocations, vacancies, clusters or second phases, which can dominate a real sample, and nothing tests whether so much of the dopant would dissolve.", "interface": "Calculated figures here are r²SCAN's, unless another method is named. TiSi (FeB type, space group Pnma, with a = 6.51, b = 3.63 and c = 4.99 Å before straining) is laid with its (111) face on Si(001), and its [1 0 −1] direction along the semiconductor's [1 0 0]. The semiconductor has r²SCAN's own lattice, and the contact is strained to fit it, by −0.3% along that direction and +1.3% across it, with a shear strain of 2.8%. This orientation was picked because it fits a small cell, and needn't be the one in which a real film grows. The Si ends in a plane of 6 Si, with 1 bond between those atoms. The next plane has 3 Si, and the one over it 4 Ti and 2 Si. The bonds from the semiconductor to the contact, up to 1.2 times the sum of the covalent radii, are 14 Si–Ti of 2.57 to 3.15 Å and 7 Si–Si of 2.34 to 2.54 Å. The slab has 29 Å of the semiconductor under 16 Å of the contact. The contact's far face is held on the strained crystal's sites, and is bare. Hydrogen closes every bond of the semiconductor's far face. The learned potential PET-MAD searched over where each crystal ends and how the two lie, with single atoms of Ti and Si added or removed, and r²SCAN relaxed 10 of its lowest structures. The lowest of those was taken. Short anneals with that potential then found no lower arrangement of the same atoms. The search may have missed a lower structure, and kept only abrupt ones, so any mixing or further reaction of the two crystals is left out. The structure wasn't compared with a measured one.", "definitions": "The segregation energy is that of the cell with O on the lowest site found at the interface, less that with it on the lowest found in one side's interior, both as an interstitial. It is negative where the dopant prefers the interface, which reaches from about 3.9 Å under the boundary to 3.5 Å over it. The boundary is the height at which Si, below, meets TiSi. The energies in sites count from that lowest site at the interface. Every cell is neutral and has one dopant, so in an interior too the dopants form a sheet. Its carriers can pass to the other side, 1 to 2 nm away, so that reference isn't a bulk crystal's at a set Fermi level. The shift is the doped cell's barrier for electrons less the clean cell's, from the electrostatic potential at the deep atoms of each side, so that it includes any band bending in the first 1 to 2 nm. The barrier for holes changes by as much the other way. A barrier lies between the Fermi level and a band edge of bulk Si, and is negative where the Fermi level is in that band. O was also tried in place of Si or Ti, with DFT only where the potential put that near the lowest. Sites that replace different atoms are compared at the chemical potentials that the crystals Si and TiSi set.", "warnings": ["Some of these results are doubtful; see the notes after them."], "dopant_density_in_1e14_per_cm2": 1.12, "segregation_energy_eV": {"from the interior of Si": {"r2SCAN": -0.79, "HSE06": -0.55}, "from the interior of TiSi": {"r2SCAN": -1.99, "HSE06": -1.92}}, "electron_barrier_shift_eV": {"r2SCAN": 0.01, "HSE06": 0.02}, "lowest_site_at_the_interface": {"relaxed_in": "r2SCAN", "place": "the interface", "sort": "as an interstitial", "height_over_the_boundary_A": 0.5, "neighbours": "1 Si at 1.69 Å and 3 Ti at 2.05 to 2.41 Å"}, "partition_energy_eV": {"inside TiSi less inside Si": {"r2SCAN": 1.2, "HSE06": 1.37}}, "barriers_eV": {"r2SCAN": {"clean": {"for electrons": 0.38, "for holes": 0.4}, "doped": {"for electrons": 0.39, "for holes": 0.39}}, "HSE06": {"clean": {"for electrons": 0.52, "for holes": 0.63}, "doped": {"for electrons": 0.54, "for holes": 0.61}}}, "at_a_lower_density_in_r2SCAN": {"dopant_density_in_1e14_per_cm2": 0.56, "segregation_energy_eV": {"from the interior of Si": -0.78, "from the interior of TiSi": -1.96}, "electron_barrier_shift_eV": 0.01, "neighbours_at_the_interface": "1 Si at 1.69 Å and 3 Ti at 2.05 to 2.42 Å"}, "over_all_sorts_of_site_in_r2SCAN": {"lowest_sort": {"at the interface": "in place of Si", "inside Si": "as an interstitial", "inside TiSi": "in place of Si"}, "segregation_energy_eV": {"from the interior of Si": -1.17, "from the interior of TiSi": -2.06}, "electron_barrier_shift_eV": 0.08}, "sites": [{"relaxed_in": "r2SCAN", "place": "the interior of Si", "sort": "as an interstitial", "height_over_the_boundary_A": -14.3, "neighbours": "2 Si at 1.62 to 1.63 Å", "counts_as_the_interface": false, "energy_eV": {"r2SCAN": 0.93}}, {"relaxed_in": "r2SCAN", "place": "the interior of Si", "sort": "as an interstitial", "height_over_the_boundary_A": -13.4, "neighbours": "2 Si at 1.61 Å", "counts_as_the_interface": false, "energy_eV": {"r2SCAN": 0.79, "HSE06": 0.55}}, {"relaxed_in": "r2SCAN", "place": "the interface", "sort": "as an interstitial", "height_over_the_boundary_A": -0.5, "neighbours": "2 Si at 1.71 to 1.73 Å and 1 Ti at 2.24 Å", "counts_as_the_interface": true, "energy_eV": {"r2SCAN": 0.23}, "electron_barrier_shift_eV": {"r2SCAN": -0.01}}, {"relaxed_in": "r2SCAN", "place": "the interface", "sort": "as an interstitial", "height_over_the_boundary_A": 0.4, "neighbours": "1 Si at 1.72 Å and 2 Ti at 2.00 Å", "counts_as_the_interface": true, "energy_eV": {"r2SCAN": 0.18}, "electron_barrier_shift_eV": {"r2SCAN": 0.04}}, {"relaxed_in": "r2SCAN", "place": "the interface", "sort": "in place of Si", "height_over_the_boundary_A": 0.5, "neighbours": "1 Si at 1.72 Å and 3 Ti at 2.04 to 2.49 Å", "replaces_atom": 114, "moved_off_that_site_A": 2.6, "counts_as_the_interface": true, "energy_eV": {"r2SCAN": -0.37, "HSE06": -0.36}, "electron_barrier_shift_eV": {"r2SCAN": 0.08, "HSE06": 0.1}}, {"relaxed_in": "r2SCAN", "place": "the interface", "sort": "as an interstitial", "height_over_the_boundary_A": 0.5, "neighbours": "1 Si at 1.69 Å and 3 Ti at 2.05 to 2.41 Å", "counts_as_the_interface": true, "energy_eV": {"r2SCAN": 0.0, "HSE06": 0.0}, "electron_barrier_shift_eV": {"r2SCAN": 0.01, "HSE06": 0.02}}, {"relaxed_in": "r2SCAN", "place": "the interface", "sort": "as an interstitial", "height_over_the_boundary_A": 0.9, "neighbours": "1 Si at 1.70 Å and 3 Ti at 1.97 to 2.28 Å", "largest_move_of_another_atom_A": 0.6, "counts_as_the_interface": true, "energy_eV": {"r2SCAN": 0.04, "HSE06": -0.09}, "electron_barrier_shift_eV": {"r2SCAN": -0.06, "HSE06": -0.09}}, {"relaxed_in": "r2SCAN", "place": "the interior of TiSi", "sort": "in place of Si", "height_over_the_boundary_A": 8.1, "neighbours": "5 Ti at 1.90 to 2.34 Å", "replaces_atom": 225, "moved_off_that_site_A": 0.8, "counts_as_the_interface": false, "energy_eV": {"r2SCAN": 1.68}}, {"relaxed_in": "r2SCAN", "place": "the interior of TiSi", "sort": "as an interstitial", "height_over_the_boundary_A": 10.6, "neighbours": "1 Si at 1.71 Å and 3 Ti at 1.98 to 2.06 Å", "counts_as_the_interface": false, "energy_eV": {"r2SCAN": 1.99, "HSE06": 1.92}}, {"relaxed_in": "r2SCAN", "place": "the interior of TiSi", "sort": "as an interstitial", "height_over_the_boundary_A": 11.2, "neighbours": "4 Ti at 2.01 to 2.10 Å", "counts_as_the_interface": false, "energy_eV": {"r2SCAN": 2.03}}], "change_in_an_electrons_potential_energy": {"about": "In r²SCAN, with the dopant on that lowest site: the median over the other atoms in slices of 4 Å, against the deep atoms of Si.", "height_over_the_boundary_A": [-29, -26, -22, -18, -14, -10, -6, -2, 2, 6, 10, 14, 16], "eV": [0.0, 0.0, 0.0, 0.0, 0.0, 0.0, 0.0, -0.02, -0.04, -0.01, -0.01, -0.01, -0.01]}, "structures": {"about": "Cartesian positions in Å, both relaxed in r²SCAN. The doped one has the lowest site at the interface, and began from PET-MAD's relaxed structure. Atoms count from 1.", "cell": [[-7.6993, 0.0, 0.0], [-3.8496, -11.5489, 0.0], [0.0, 0.0, 59.9851]], "boundary_z": 36.85, "held_atoms": [1, 2, 9, 10, 17, 18, 25, 26, 33, 34, 41, 42, 49, 50, 51, 52, 53, 54, 55, 56, 57, 58, 59, 60, 201, 202, 203, 204, 205, 206, 208, 209, 235, 236, 237, 238, 239, 240, 242, 243], "clean": ["Si -3.858 -9.931 7.873", "Si -5.783 -1.884 9.159", "Si -9.633 -11.512 10.518", "Si -3.859 -3.852 11.878", "Si -3.859 -1.927 13.238", "Si -1.934 -5.774 14.599", "Si -1.934 -3.849 15.960", "Si -7.708 -7.699 17.322", "Si -3.858 -6.081 7.873", "Si -9.633 -9.583 9.159", "Si -9.633 -7.663 10.518", "Si -3.859 -0.001 11.878", "Si -7.708 -9.625 13.238", "Si -1.934 -1.924 14.599", "Si -5.784 -11.548 15.958", "Si -7.708 -3.849 17.321", "Si -7.708 -9.932 7.874", "Si -1.934 -1.884 9.160", "Si -5.783 -11.512 10.518", "Si -7.708 -3.851 11.878", "Si -7.708 -1.927 13.238", "Si -5.784 -5.774 14.599", "Si -5.784 -3.849 15.959", "Si -3.859 -7.699 17.322", "Si -7.708 -6.081 7.873", "Si -5.783 -9.584 9.159", "Si -5.783 -7.663 10.518", "Si -0.009 -0.001 11.878", "Si -3.859 -9.625 13.238", "Si -5.783 -1.924 14.598", "Si -9.633 -11.548 15.958", "Si -3.859 -3.849 17.321", "Si -7.708 -2.232 7.874", "Si -5.783 -5.734 9.159", "Si -5.783 -3.814 10.518", "Si -3.859 -7.701 11.877", "Si -3.859 -5.776 13.238", "Si -9.633 -9.622 14.599", "Si -9.633 -7.698 15.961", "Si -7.709 -11.548 17.319", "Si -3.858 -2.232 7.874", "Si -1.933 -5.734 9.159", "Si -1.934 -3.813 10.518", "Si -7.708 -7.701 11.877", "Si -7.708 -5.776 13.238", "Si -5.784 -9.622 14.599", "Si -5.784 -7.698 15.960", "Si -3.859 -11.548 17.318", "H -3.858 -11.405 7.670", "H -3.859 -9.365 6.500", "H -3.858 -5.515 6.500", "H -3.858 -7.554 7.671", "H -7.708 -9.365 6.501", "H -7.708 -11.405 7.671", "H -7.708 -7.554 7.670", "H -7.708 -5.514 6.500", "H -7.708 -3.705 7.672", "H -7.708 -1.666 6.501", "H -3.858 -1.666 6.501", "H -3.858 -3.705 7.672", "Si -7.708 -5.774 18.683", "Si -5.784 -9.627 20.043", "Si -5.783 -7.702 21.402", "Si -0.009 -0.003 22.768", "Si -3.858 -9.627 24.128", "Si -5.785 -1.927 25.503", "Si -5.781 -0.001 26.867", "Si -3.852 -3.879 28.206", "Si -7.708 -1.923 18.679", "Si -5.783 -5.774 20.045", "Si -5.784 -3.845 21.402", "Si -3.859 -7.702 22.764", "Si -3.860 -5.769 24.112", "Si -9.632 -9.630 25.491", "Si -9.638 -7.693 26.830", "Si -7.702 -11.546 28.231", "Si -3.859 -5.773 18.683", "Si -9.634 -9.626 20.043", "Si -9.633 -7.701 21.402", "Si -3.860 -0.003 22.767", "Si -7.709 -9.627 24.127", "Si -1.935 -1.923 25.498", "Si -5.781 -11.544 26.862", "Si -7.721 -3.861 28.213", "Si -3.859 -1.923 18.679", "Si -1.934 -5.773 20.044", "Si -1.934 -3.844 21.401", "Si -7.708 -7.703 22.762", "Si -7.708 -5.773 24.112", "Si -5.784 -9.626 25.488", "Si -5.784 -7.685 26.825", "Si -3.857 -11.543 28.232", "Si -7.709 -9.625 18.682", "Si -1.934 -1.922 20.039", "Si -1.934 -0.002 21.406", "Si -7.709 -3.843 22.763", "Si -7.708 -1.925 24.136", "Si -5.784 -5.766 25.470", "Si -5.787 -3.861 26.856", "Si -3.865 -7.692 28.187", "Si -3.859 -9.625 18.681", "Si -5.784 -1.923 20.040", "Si -5.785 -0.001 21.405", "Si -3.859 -3.842 22.761", "Si -3.861 -1.923 24.135", "Si -1.934 -5.775 25.467", "Si -1.935 -3.863 26.839", "Si -7.708 -7.675 28.177", "Si -3.834 -1.960 29.558", "Si -1.946 -5.809 30.969", "Si -1.917 -3.900 32.336", "Si -7.688 -7.703 33.789", "Si -7.536 -5.810 35.227", "Si -4.627 -9.305 37.504", "Si -7.704 -9.576 29.544", "Si -1.930 -1.958 30.955", "Si -5.820 -11.521 32.233", "Si -7.665 -3.937 33.686", "Si -7.725 -1.875 34.763", "Si -5.546 -5.709 36.749", "Si -7.713 -1.939 29.573", "Si -5.799 -5.791 30.933", "Si -5.770 -3.879 32.291", "Si -3.909 -7.658 33.743", "Si -3.757 -5.735 35.166", "Si -9.731 -9.607 36.410", "Si -3.865 -9.591 29.568", "Si -5.763 -1.968 30.894", "Si -9.607 -11.525 32.125", "Si -3.862 -3.886 33.678", "Si -3.902 -1.893 34.922", "Si -1.785 -5.181 36.422", "Si -3.862 -5.800 29.585", "Si -9.621 -9.547 30.902", "Si -9.637 -7.700 32.403", "Si -7.779 -11.535 33.571", "Si -7.758 -9.695 35.081", "Si -1.911 -1.661 36.153", "Si -7.728 -5.784 29.582", "Si -5.798 -9.578 30.922", "Si -5.808 -7.680 32.344", "Si -11.512 -11.526 33.430", "Si -3.900 -9.708 34.920", "Si -5.879 -1.820 36.225", "Si -10.914 -11.506 37.156", "Ti -4.500 -7.218 38.788", "Ti -10.299 -9.972 39.094", "Ti -1.637 -0.213 38.438", "Ti -7.243 -9.142 38.001", "Si -5.168 -9.632 39.776", "Si -9.566 -7.716 37.968", "Si -8.085 -11.374 38.860", "Ti -6.217 -5.627 41.394", "Ti -4.461 -8.285 41.789", "Ti -7.342 -10.124 41.067", "Ti -9.154 -7.418 40.612", "Si -3.677 -6.067 40.881", "Si -6.653 -7.752 40.055", "Si -9.891 -9.631 41.631", "Ti -6.252 -1.584 38.875", "Ti -4.589 -4.208 39.148", "Ti -7.573 -6.041 38.372", "Ti -1.547 -3.304 38.162", "Si -7.106 -3.908 39.760", "Si -3.768 -2.017 38.203", "Si -6.699 -3.687 37.422", "Si -2.442 -5.573 38.844", "Ti -4.274 -11.388 41.417", "Ti -6.360 -2.520 41.804", "Ti -1.608 -4.359 41.050", "Ti -3.332 -1.653 40.736", "Si -5.553 -0.270 40.892", "Si -0.796 -1.966 40.119", "Si -4.127 -3.877 41.646", "Si -5.817 -10.706 36.060", "Si -7.009 -7.982 42.409", "Ti -8.041 -3.951 44.092", "Ti -6.277 -6.632 44.466", "Ti -9.178 -8.443 43.778", "Ti -3.259 -5.760 43.397", "Si -8.807 -6.306 45.092", "Si -5.502 -4.405 43.543", "Si -8.435 -6.089 42.733", "Si -4.030 -7.981 44.320", "Ti -2.165 -2.271 46.767", "Ti -8.088 -4.965 47.145", "Ti -3.293 -6.780 46.456", "Ti -5.072 -4.099 46.066", "Si -2.927 -4.641 47.770", "Si -7.316 -2.735 46.230", "Si -2.535 -4.412 45.436", "Si -5.842 -6.319 47.005", "Ti -3.985 -0.604 49.421", "Ti -2.210 -3.310 49.804", "Ti -5.107 -5.107 49.157", "Ti -6.876 -2.434 48.763", "Si -4.719 -2.963 50.497", "Si -1.430 -1.076 48.913", "Si -4.356 -2.752 48.125", "Si -7.660 -4.658 49.681", "Ti -9.635 -10.484 52.133", "Ti -4.007 -1.614 52.528", "Ti -6.910 -3.435 51.829", "Ti -0.989 -0.756 51.433", "Si -6.541 -1.296 53.156", "Si -7.087 -10.945 51.591", "Si -6.147 -1.068 50.814", "Si -1.759 -2.974 52.371", "Si -4.125 -10.956 53.485", "Si -1.207 -2.220 42.437", "Ti -6.129 -9.712 44.083", "Ti -0.489 -0.851 44.480", "Ti -3.399 -2.672 43.774", "Ti -9.024 -11.529 43.401", "Si -3.029 -0.530 45.101", "Si -3.569 -10.170 43.543", "Si -2.627 -0.305 42.766", "Si -5.946 -2.209 44.328", "Ti -7.948 -8.043 46.763", "Ti -6.158 -10.738 47.150", "Ti -5.216 -1.004 46.460", "Ti -10.848 -9.870 46.065", "Si -8.703 -10.412 47.772", "Si -5.394 -8.511 46.228", "Si -8.310 -10.184 45.439", "Si -7.762 -0.543 47.011", "Ti -9.760 -6.379 49.422", "Ti -7.983 -9.082 49.804", "Ti -10.882 -10.882 49.160", "Ti -4.953 -8.207 48.763", "Si -10.494 -8.737 50.497", "Si -7.205 -6.851 48.911", "Si -10.134 -8.525 48.124", "Si -5.734 -10.431 49.683", "Ti -3.860 -4.710 52.133", "Ti -9.781 -7.388 52.528", "Ti -4.986 -9.209 51.829", "Ti -6.764 -6.531 51.433", "Si -4.616 -7.071 53.156", "Si -9.012 -5.170 51.591", "Si -4.222 -6.841 50.812", "Si -7.533 -8.748 52.371", "Si -6.050 -5.181 53.485"], "doped": ["Si -3.858 -9.931 7.705", "Si -5.783 -1.884 8.992", "Si -9.640 -11.512 10.351", "Si -3.867 -3.851 11.711", "Si -3.873 -1.926 13.072", "Si -1.950 -5.773 14.434", "Si -1.955 -3.847 15.794", "Si -7.731 -7.697 17.158", "Si -3.858 -6.081 7.706", "Si -9.633 -9.583 8.991", "Si -9.640 -7.662 10.351", "Si -3.867 0.000 11.711", "Si -7.722 -9.624 13.072", "Si -1.950 -1.922 14.433", "Si -5.805 -11.546 15.794", "Si -7.731 -3.847 17.156", "Si -7.708 -9.932 7.706", "Si -1.934 -1.884 8.992", "Si -5.790 -11.512 10.351", "Si -7.717 -3.851 11.712", "Si -7.722 -1.926 13.072", "Si -5.799 -5.772 14.434", "Si -5.805 -3.847 15.794", "Si -3.882 -7.697 17.158", "Si -7.708 -6.081 7.705", "Si -5.783 -9.583 8.991", "Si -5.790 -7.663 10.351", "Si -0.018 -0.001 11.711", "Si -3.872 -9.624 13.072", "Si -5.799 -1.923 14.433", "Si -9.654 -11.546 15.794", "Si -3.882 -3.847 17.156", "Si -7.708 -2.232 7.706", "Si -5.783 -5.734 8.991", "Si -5.790 -3.814 10.351", "Si -3.867 -7.700 11.711", "Si -3.872 -5.776 13.072", "Si -9.649 -9.621 14.433", "Si -9.654 -7.697 15.796", "Si -7.731 -11.546 17.155", "Si -3.858 -2.232 7.706", "Si -1.933 -5.733 8.991", "Si -1.941 -3.813 10.351", "Si -7.717 -7.700 11.711", "Si -7.722 -5.775 13.072", "Si -5.799 -9.621 14.433", "Si -5.805 -7.697 15.796", "Si -3.882 -11.546 17.155", "H -3.858 -11.404 7.502", "H -3.859 -9.365 6.332", "H -3.858 -5.515 6.332", "H -3.858 -7.554 7.503", "H -7.708 -9.365 6.333", "H -7.708 -11.405 7.503", "H -7.708 -7.554 7.502", "H -7.708 -5.514 6.332", "H -7.708 -3.705 7.504", "H -7.708 -1.666 6.333", "H -3.858 -1.666 6.333", "H -3.858 -3.705 7.504", "Si -7.737 -5.772 18.518", "Si -5.814 -9.624 19.880", "Si -5.819 -7.698 21.239", "Si -0.046 0.000 22.606", "Si -3.902 -9.620 23.963", "Si -5.829 -1.926 25.340", "Si -5.835 0.006 26.694", "Si -3.902 -3.870 28.050", "Si -7.737 -1.922 18.516", "Si -5.814 -5.771 19.880", "Si -5.820 -3.845 21.240", "Si -3.897 -7.696 22.600", "Si -3.901 -5.768 23.956", "Si -9.679 -9.622 25.326", "Si -9.684 -7.692 26.678", "Si -7.759 -11.532 28.053", "Si -3.887 -5.772 18.518", "Si -9.664 -9.623 19.880", "Si -9.669 -7.697 21.240", "Si -3.898 -0.001 22.605", "Si -7.752 -9.624 23.964", "Si -1.980 -1.923 25.333", "Si -5.832 -11.543 26.693", "Si -7.770 -3.857 28.062", "Si -3.887 -1.922 18.516", "Si -1.964 -5.771 19.880", "Si -1.969 -3.844 21.239", "Si -7.745 -7.699 22.600", "Si -7.750 -5.771 23.955", "Si -5.828 -9.622 25.324", "Si -5.835 -7.686 26.670", "Si -3.910 -11.548 28.061", "Si -7.737 -9.623 18.518", "Si -1.964 -1.921 19.878", "Si -1.970 0.000 21.244", "Si -7.746 -3.843 22.601", "Si -7.751 -1.923 23.972", "Si -5.828 -5.765 25.315", "Si -5.836 -3.857 26.700", "Si -3.917 -7.695 28.032", "Si -3.887 -9.623 18.518", "Si -5.814 -1.921 19.878", "Si -5.820 0.001 21.242", "Si -3.896 -3.842 22.600", "Si -3.904 -1.924 23.971", "Si -1.977 -5.772 25.314", "Si -1.982 -3.858 26.684", "Si -7.757 -7.676 28.031", "Si -3.904 -1.931 29.382", "Si -2.009 -5.811 30.810", "Si -2.032 -3.858 32.121", "Si -7.766 -7.739 33.566", "Si -7.787 -5.752 34.828", "Si -4.533 -9.380 37.477", "Si -7.757 -9.583 29.396", "Si -2.008 -1.920 30.773", "Si -5.860 -11.518 32.111", "Si -7.791 -3.855 33.429", "Si -7.789 -1.879 34.677", "Si -5.874 -5.635 36.187", "Si -7.767 -1.932 29.420", "Si -5.848 -5.782 30.785", "Si -5.824 -3.861 32.141", "Si -3.967 -7.673 33.605", "Si -3.809 -5.743 35.028", "Si -9.747 -9.590 36.292", "Si -3.923 -9.606 29.401", "Si -5.815 -1.951 30.745", "Si -9.662 -11.527 32.013", "Si -3.917 -3.867 33.552", "Si -3.936 -1.884 34.833", "Si -1.851 -5.400 36.400", "Si -3.919 -5.797 29.423", "Si -9.689 -9.575 30.739", "Si -9.722 -7.730 32.220", "Si -7.818 -11.534 33.453", "Si -7.794 -9.686 34.959", "Si -1.957 -1.647 36.105", "Si -7.780 -5.780 29.433", "Si -5.844 -9.589 30.772", "Si -5.854 -7.686 32.179", "Si -11.560 -11.522 33.343", "Si -3.952 -9.696 34.835", "Si -5.926 -1.868 36.123", "Si -10.841 -11.502 37.094", "Ti -4.552 -7.228 38.743", "Ti -10.244 -9.954 39.041", "Ti -1.597 -0.202 38.388", "Ti -7.109 -8.978 37.993", "Si -5.121 -9.629 39.751", "Si -9.565 -7.672 37.890", "Si -8.029 -11.316 38.795", "Ti -6.203 -5.612 41.404", "Ti -4.433 -8.289 41.788", "Ti -7.306 -10.126 41.063", "Ti -9.128 -7.413 40.590", "Si -3.666 -6.065 40.881", "Si -6.604 -7.783 40.151", "Si -9.862 -9.628 41.605", "Ti -6.210 -1.586 38.803", "Ti -4.531 -4.119 39.226", "Ti -7.523 -6.044 38.531", "Ti -1.532 -3.336 38.127", "Si -7.065 -3.881 39.765", "Si -3.717 -1.983 38.168", "Si -6.660 -3.745 37.403", "Si -2.455 -5.558 38.880", "Ti -4.242 -11.391 41.391", "Ti -6.328 -2.500 41.799", "Ti -1.576 -4.347 41.052", "Ti -3.315 -1.650 40.715", "Si -5.521 -0.260 40.837", "Si -0.774 -1.966 40.080", "Si -4.089 -3.866 41.679", "Si -5.862 -10.648 36.015", "Si -6.982 -7.989 42.450", "Ti -8.025 -3.947 44.082", "Ti -6.256 -6.623 44.481", "Ti -9.166 -8.446 43.778", "Ti -3.242 -5.766 43.403", "Si -8.790 -6.305 45.092", "Si -5.482 -4.399 43.550", "Si -8.420 -6.092 42.731", "Si -4.013 -7.987 44.318", "Ti -2.153 -2.272 46.763", "Ti -8.075 -4.963 47.146", "Ti -3.280 -6.780 46.455", "Ti -5.057 -4.098 46.066", "Si -2.917 -4.640 47.771", "Si -7.302 -2.734 46.225", "Si -2.517 -4.413 45.437", "Si -5.828 -6.319 47.009", "Ti -3.979 -0.605 49.420", "Ti -2.204 -3.308 49.805", "Ti -5.101 -5.106 49.157", "Ti -6.867 -2.436 48.760", "Si -4.717 -2.963 50.496", "Si -1.422 -1.076 48.911", "Si -4.345 -2.752 48.125", "Si -7.655 -4.658 49.682", "Ti -9.635 -10.484 52.133", "Ti -4.007 -1.614 52.528", "Ti -6.910 -3.435 51.829", "Ti -0.989 -0.756 51.433", "Si -6.541 -1.296 53.156", "Si -7.087 -10.945 51.591", "Si -6.144 -1.068 50.813", "Si -1.759 -2.974 52.371", "Si -4.125 -10.956 53.485", "Si -1.180 -2.211 42.419", "Ti -6.099 -9.722 44.088", "Ti -0.467 -0.851 44.471", "Ti -3.370 -2.664 43.783", "Ti -8.997 -11.532 43.374", "Si -3.008 -0.528 45.099", "Si -3.544 -10.175 43.526", "Si -2.598 -0.308 42.757", "Si -5.922 -2.202 44.327", "Ti -7.933 -8.047 46.759", "Ti -6.147 -10.736 47.149", "Ti -5.201 -1.003 46.460", "Ti -10.831 -9.874 46.056", "Si -8.693 -10.412 47.770", "Si -5.377 -8.511 46.228", "Si -8.295 -10.190 45.431", "Si -7.751 -0.543 47.008", "Ti -9.753 -6.381 49.419", "Ti -7.979 -9.082 49.805", "Ti -10.876 -10.881 49.158", "Ti -4.945 -8.209 48.763", "Si -10.491 -8.738 50.496", "Si -7.198 -6.852 48.910", "Si -10.125 -8.528 48.122", "Si -5.729 -10.432 49.683", "Ti -3.860 -4.710 52.133", "Ti -9.781 -7.388 52.528", "Ti -4.986 -9.209 51.829", "Ti -6.764 -6.531 51.433", "Si -4.616 -7.071 53.156", "Si -9.012 -5.170 51.591", "Si -4.219 -6.842 50.812", "Si -7.533 -8.748 52.371", "Si -6.050 -5.181 53.485", "O -6.116 -6.890 37.298"]}, "notes_on_the_results": {"warnings": ["At the interface r²SCAN puts O 0.37 eV lower in place of Si, so the main values aren't those of its lowest site.", "HSE06 puts another of the sites 0.09 eV under r²SCAN's lowest, which the main values keep.", "Inside TiSi, r²SCAN puts O 0.30 eV lower in place of Si, so the main value from there isn't counted from its lowest site."]}, "run_times": ["r²SCAN relaxation in our DFT code, 38 runs (243 to 244 atoms): 352 to 1,192 s each on 16 vCPUs (AMD EPYC, Intel Xeon).", "search of the dopant's sites with the learned potential PET-MAD (243 atoms): 1,025 s on 16 vCPUs (Intel Xeon).", "r²SCAN single point in our DFT code, 13 runs (2 to 244 atoms): 3 to 277 s each on 16 vCPUs (AMD EPYC).", "r²SCAN single point in our DFT code, 17 runs (243 to 487 atoms): 267 to 739 s each on 32 vCPUs (AMD EPYC).", "run in our DFT code that needed a larger machine, 2 runs (244 atoms): 460 to 524 s each on 16 vCPUs (AMD EPYC).", "HSE06 single point in our DFT code, 6 runs (243 to 244 atoms): 233 to 616 s each on 60 vCPUs (AMD EPYC, Intel Xeon).", "HSE06 single point in our DFT code, 6 runs (243 to 244 atoms): 135 to 173 s each on 32 vCPUs (AMD EPYC).", "HSE06 single point in our DFT code (2 atoms): 7 s on 16 vCPUs (AMD EPYC).", "r²SCAN relaxation in our DFT code, 4 runs (486 to 487 atoms): 587 to 1,099 s each on 32 vCPUs (AMD EPYC).", "r²SCAN band edges of a bulk crystal in our DFT code, 2 runs (2 atoms): 5 s each on 16 vCPUs (AMD EPYC).", "HSE06 band edges of a bulk crystal in our DFT code (2 atoms): 7 s on 16 vCPUs (AMD EPYC)."]}